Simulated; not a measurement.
{"formula": "Ba2Zn4AlGe3", "space_group": "P-4m2", "property": "optical response and colour of a metal", "method": {"name": "r²SCAN", "program": "dft", "known_error": "In our tests on 21 metals, its reflectance near 633 nm missed the measured one by 4 percentage points in the median, but by 19 to 28 in copper, TiN and AuAl₂, and in an earlier test by 38 in VN."}, "notes": ["The spectrum is that of independent particles, without local fields or spin–orbit coupling. The free electrons' damping isn't calculated, but taken as 0.1 eV. The transitions between bands are smeared by 0.1 eV, and their lifetimes, which would smooth peaks and dips, are left out.", "A reflectance is a flat surface's at normal incidence, and the colour is that of its mirror reflection in daylight. They and ε are means over polarisations. The film is free-standing and has that mean ε, and the sunlight is AM1.5G. The sphere is far smaller than the wavelength, and a value for a range is a mean over photon energy.", "The lowest plasmon is taken as the first energy at which ε₁ rises through zero with an ε₂ under 2, or under 5 if that zero is sharp. The strongest peak of energy loss can lie far higher. Over 8 eV ε₁ often grazes zero, so the plasmon can be many eV wide, and another zero could have counted. Its energy hasn't been tested against measurement."], "values": {"unscreened_plasma_energy_of_free_electrons_eV": 3.88, "least_unscreened_plasma_energy_over_polarisations_eV": 1.37, "polarisation_of_plasmon_and_onset": "across c", "lowest_plasmon_eV": 12.32, "interband_onset_eV": null, "reflectance_percent": {"450 nm": 55, "550 nm": 48, "633 nm": 49, "650 nm": 48}, "permittivity_at_633_nm": {"ε1": 7.3, "ε2": 20}, "interband_ε2": {"0.5 eV": 42, "0.75 eV": 22, "1 eV": 18, "1.25 eV": 14, "1.5 eV": 14, "2 eV": 19, "3 eV": 20, "5 eV": 6.6}, "colour_CIELAB": {"L*": 75, "a*": 1, "b*": -5, "C*": 6}, "sunlight_absorbed_by_an_opaque_piece_percent": 46, "daylight_through_a_10_nm_film_percent": 22, "width_of_hyperbolic_range_eV": 0.0, "absorption_of_a_small_sphere_in_water_um2_per_um3": {"400 to 700 nm": 11, "700 to 1350 nm": 7.0}, "mean_interband_ε2_from_800_to_2500_nm": 19}, "structure": {"cell": {"a": 4.447, "c": 10.932}, "sites": [["Ba", "2g", 0, 0.5, 0.242], ["Zn", "1a", 0, 0, 0], ["Zn", "1b", 0.5, 0.5, 0], ["Zn", "2g", 0, 0.5, 0.6338], ["Al", "1c", 0.5, 0.5, 0.5], ["Ge", "1d", 0, 0, 0.5], ["Ge", "2g", 0, 0.5, 0.8715]], "relaxed_in": "r²SCAN", "starting_structure": "a calculated one from the Alexandria database"}, "ground_state": {"method": "r²SCAN", "program": "dft", "energy_above_hull_meV_per_atom": 31, "magnetic_order": "none"}, "notes_on_the_results": {"notes": ["The free electrons' plasma energy is 3.88 eV (4.7 across c and 1.4 along c). The plasmon is given for light polarised across c, where the crystal conducts best. That polarisation's ε₁ first rises through zero at 1.47 eV, but with an ε₂ of 12 that is too damped to count as a plasmon. The lowest zero that is sharp, or has little loss, is the plasmon at 12.32 eV.", "Up to 8 eV, the mean ε₂ of the transitions between bands has a local peak of 23 at 2.7 eV. For light polarised across c, the ε₂ of the transitions between bands is already over 1 at 0.3 eV, the lowest energy that is looked at, so no onset is given. A clear window, in which it stays under 1 just above the plasmon, is looked for only where the plasmon lies under 5 eV.", "At 633 nm, depending on the polarisation, it reflects 46% across c and 53% along c, a contrast of 7 points.", "Between 0.5 and 5 eV, a small sphere of it in water absorbs with its most prominent peak at 1.44 eV, where its cross-section for each volume is 9.4 μm² per μm³ and ε is −0.69 + 12i for the polarisation that absorbs most. By 5 eV that cross-section has risen further, to 78. The sphere's plasmon needs ε₁ near −3.5 and a small ε₂.", "From 0.3 eV, the lowest energy that is looked at, to 1.46 eV, ε₁ is negative for one polarisation and positive for another, and that is the widest of several such stretches. But to count as hyperbolic it has to be larger in size than ε₂ in both, and no such range is 0.05 eV wide. Within that stretch it comes nearest at 1.15 eV, where ε is −12 + 15i across c and 15 + 18i along c."]}, "run_times": {"this_property": ["r²SCAN single point with independent-particle optics (10 atoms, 294 k-points, 147-point k-mesh for the optics, 129 bands, k·p interpolation between the k-points): 1.8 min on 4 vCPUs (AMD EPYC)."]}}